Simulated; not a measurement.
{"material": "PtTe on AlN(000-1)", "family": "contacts to nitride semiconductors", "design": {"semiconductor": "AlN", "face": "(000-1)", "contact": "PtTe"}, "name": "PtTe on AlN(000-1)", "semiconductor": "AlN", "semiconductor_face": "(000-1)", "contact": "PtTe", "contact_structure": "relaxed from COD 8104022", "contact_space_group": "R-3m", "spin": "none, so any magnetic order is left out", "terminating_element": null, "segregated_element": null, "method": "Periodic cells of alternating semiconductor and contact, each with two interfaces and its own orientation of the contact, which takes the strain. The learned potential PET-MAD chose each cell's endings and arrangement. Our DFT code then relaxed all but the semiconductor's middle in r²SCAN (PAW, 480 eV). A barrier joins r²SCAN's Fermi level to the bulk's HSE06 band edges through the electrostatic potential in that middle, with spin–orbit coupling in the valence edge. It is the named face's, and the interface energy is the mean of that face's and the opposite one's. The interface energy is against the bulk semiconductor and the strained contact, whose strain energy is the learned potential's, at the chemical potentials given, which are in the middle of any range that is left free, and against the pure element for any added atoms. That with no reservoir has each cell at the potentials that favour it least, of those that the two crystals allow. A relaxation has settled once its forces are under 0.12 eV/Å and the next step promises under 0.03 eV, or once they are under 0.35 eV/Å and two steps have gained under 0.03 eV.", "check_against_measurements": {"summary": "This method failed its comparison with measurements on such contacts. Against published electron barriers of 13 contacts on GaN and AlN, it was 1.16 eV off (root mean square), though studies of n-type and p-type layers differ by more than that among themselves. Within one study, the difference between two contacts was 1.00 eV off, which is worse than the 0.42 eV of predicting none. AlGaN₂, BN, most compounds and interface energies are unchecked. That comparison came before the search was made to favour stoichiometric faces, and a rerun of most of its cases was still worse than predicting none. The calculated gaps of GaN and AlN are 3.15 and 5.61 eV, against a measured 3.43 (Liu et al., MRS Proceedings) and 6.02 (Physical Review B 82, 075208, 2010). So these values are this method's, and aren't known to be a real contact's.", "properties": {}}, "notes": ["with one cell, the barrier is that of the arrangement found, and another search could give a different one", "on this polar face the barrier is rough, as the potential's slope in the semiconductor's middle is followed in a straight line to the face", "every interface is clean and at 0 K; the search lets the outer 3 to 4 Å of each crystal mix, which for a reactive metal can take up most or all of the contact, as that may be only 11 Å thick", "the search is short and can miss the lowest arrangement, and the barriers have no image lowering or band bending", "the k-mesh is shifted to leave out the zone's centre, so states at a band's very edge aren't sampled; a negative barrier means that the Fermi level lies in the band, and its size is rough", "VASP supplied the band edges' small steps from the k-mesh to the true extrema, and the spin–orbit shift", "in choosing the cells, any more or less N than a stoichiometric face has was priced at whichever end of the semiconductor's range of chemical potentials favours it least", "the search could add or remove outer atoms, so the element that meets the contact needn't be the one that usually ends this face"], "electron_barrier_eV": 3.74, "hole_barrier_eV": 1.87, "hse06_band_gap_eV": 5.61, "interface_energy_J_per_m2": 1.91, "interface_energy_with_no_reservoir_J_per_m2": 1.97, "values_are": "means over the cells", "cells_without_a_result": 0, "barrier_standard_error_eV": 0.27, "barrier_standard_error_is": "from the 0.27 eV by which such a contact's cells usually scatter", "chemical_potentials_against_the_elements_eV": {"Al": -1.63, "N": -1.63, "Pt": -0.38, "Te": -0.38}, "cells": [{"contact_face": "(0001)", "contact_strains_percent": [3.3, 3.3], "area_angstrom2": 58.5, "formula": "Al63N63Pt17Te16", "electron_barrier_eV": 3.74, "hole_barrier_eV": 1.87, "interface_energy_J_per_m2": 1.91, "rough_electron_barrier_at_the_opposite_face_eV": 2.71, "k_mesh": [4, 4, 1], "largest_force_eV_per_angstrom": 0.082, "relaxation_settled": true, "thickest_mixed_layer_angstrom": 0.0, "contact_atoms": 33, "contact_atoms_over_3.6_angstrom_from_the_semiconductors": 19, "structure_from_the_learned_potential": {"lattice_angstrom": [[6.212, 5.38, 0.0], [-7.765, 2.69, 0.0], [-0.58, -3.381, 36.559]], "species": ["Te", "Te", "Pt", "Te", "Te", "Pt", "Pt", "Al", "Al", "Al", "Al", "Al", "Al", "Al", "N", "N", "N", "N", "N", "N", "N", "Al", "Al", "Al", "Al", "Al", "Al", "Al", "N", "N", "N", "N", "N", "N", "N", "Al", "Al", "Al", "Al", "Al", "Al", "Al", "N", "N", "N", "N", "N", "N", "N", "Al", "Al", "Al", "Al", "Al", "Al", "Al", "N", "N", "N", "N", "N", "N", "N", "Al", "Al", "Al", "Al", "Al", "Al", "Al", "N", "N", "N", "N", "N", "N", "N", "Al", "Al", "Al", "Al", "Al", "Al", "Al", "N", "N", "N", "N", "N", "N", "N", "Al", "Al", "Al", "Al", "Al", "Al", "Al", "N", "N", "N", "N", "N", "N", "N", "Al", "Al", "Al", "Al", "Al", "Al", "Al", "N", "N", "N", "N", "N", "N", "N", "Al", "Al", "Al", "Al", "Al", "Al", "Al", "N", "N", "N", "N", "N", "N", "N", "Pt", "Pt", "Pt", "Te", "Pt", "Pt", "Pt", "Te", "Te", "Te", "Te", "Te", "Te", "Te", "Pt", "Pt", "Pt", "Pt", "Pt", "Pt", "Pt", "Pt", "Te", "Te", "Te", "Te"], "cartesian_positions_angstrom": [[0.192, 0.31, -12.85], [-0.195, 5.107, -12.843], [-1.075, 2.64, -12.824], [-3.602, 5.756, -12.814], [-3.656, 2.224, -12.781], [1.633, 2.45, -12.715], [2.426, 5.011, -12.736], [-1.524, 2.679, -10.349], [3.05, 5.354, -10.316], [1.561, 2.683, -10.288], [-4.601, 2.684, -10.213], [0.01, 0.007, -10.199], [-0.012, 5.364, -10.178], [-3.128, 5.409, -10.165], [-1.586, 0.882, -9.722], [-3.063, 3.606, -9.676], [-6.172, 3.576, -9.674], [0.01, 3.565, -9.661], [-1.559, 6.284, -9.655], [1.532, 6.279, -9.652], [3.079, 3.592, -9.625], [-1.57, 0.897, -7.779], [-3.089, 3.587, -7.746], [0.001, 3.571, -7.746], [-6.199, 3.592, -7.745], [1.553, 6.275, -7.735], [-1.555, 6.28, -7.726], [3.092, 3.593, -7.727], [-0.004, 0.01, -7.197], [-1.552, 2.68, -7.179], [-4.649, 2.693, -7.18], [-0.003, 5.373, -7.178], [-3.108, 5.38, -7.176], [3.105, 5.385, -7.167], [1.55, 2.685, -7.161], [-4.656, 2.691, -5.265], [-3.106, 5.379, -5.262], [-1.552, 2.685, -5.267], [0.0, 5.377, -5.263], [-0.002, 0.005, -5.273], [1.552, 2.688, -5.258], [3.108, 5.382, -5.261], [-6.212, 3.582, -4.689], [3.106, 3.586, -4.687], [-3.104, 3.585, -4.689], [-1.553, 6.28, -4.694], [-1.552, 0.896, -4.686], [-0.002, 3.585, -4.686], [1.552, 6.276, -4.689], [-6.212, 3.586, -2.781], [3.106, 3.586, -2.781], [-3.106, 3.586, -2.781], [-1.553, 6.276, -2.781], [-1.553, 0.897, -2.781], [0.0, 3.586, -2.781], [1.553, 6.276, -2.781], [-4.659, 2.69, -2.193], [-3.106, 5.38, -2.193], [-1.553, 2.69, -2.193], [0.0, 5.38, -2.193], [0.0, 0.0, -2.193], [1.553, 2.69, -2.193], [3.106, 5.38, -2.193], [-4.659, 2.69, -0.294], [-3.106, 5.38, -0.294], [-1.553, 2.69, -0.294], [0.0, 5.38, -0.294], [0.0, 0.0, -0.294], [1.553, 2.69, -0.294], [3.106, 5.38, -0.294], [-6.212, 3.586, 0.294], [3.106, 3.586, 0.294], [-3.106, 3.586, 0.294], [-1.553, 6.276, 0.294], [-1.553, 0.897, 0.294], [0.0, 3.586, 0.294], [1.553, 6.276, 0.294], [-6.212, 3.586, 2.193], [3.106, 3.586, 2.193], [-3.106, 3.586, 2.193], [-1.553, 6.276, 2.193], [-1.553, 0.897, 2.193], [0.0, 3.586, 2.193], [1.553, 6.276, 2.193], [-4.659, 2.69, 2.781], [-3.106, 5.38, 2.781], [-1.553, 2.69, 2.781], [0.0, 5.38, 2.781], [0.0, 0.0, 2.781], [1.553, 2.69, 2.781], [3.106, 5.38, 2.781], [-4.658, 2.69, 4.685], [-3.106, 5.379, 4.684], [-1.554, 2.687, 4.68], [0.0, 5.383, 4.68], [0.002, -0.001, 4.684], [1.557, 2.689, 4.681], [3.107, 5.381, 4.684], [-6.212, 3.586, 5.272], [3.107, 3.589, 5.273], [-3.104, 3.585, 5.274], [-1.555, 6.274, 5.274], [-1.55, 0.895, 5.275], [0.0, 3.586, 5.256], [1.552, 6.275, 5.274], [0.0, 3.587, 7.142], [-6.21, 3.582, 7.176], [3.108, 3.6, 7.177], [-3.108, 3.586, 7.178], [1.555, 6.279, 7.178], [-1.562, 6.27, 7.178], [-1.542, 0.892, 7.179], [1.545, 2.699, 7.744], [-0.004, 5.366, 7.753], [-1.538, 2.693, 7.754], [-4.658, 2.69, 7.762], [-3.119, 5.376, 7.769], [3.11, 5.394, 7.77], [-1.543, 8.058, 7.77], [1.584, 2.688, 9.628], [-0.013, 5.397, 9.643], [-1.559, 2.666, 9.645], [-4.657, 2.687, 9.683], [-3.127, 5.371, 9.693], [-1.535, 8.051, 9.695], [3.112, 5.403, 9.695], [-6.201, 3.612, 10.174], [-3.085, 3.562, 10.182], [1.523, 6.269, 10.182], [3.085, 3.609, 10.189], [-1.52, 0.902, 10.199], [-1.563, 6.242, 10.202], [0.01, 3.581, 10.248], [-2.995, 3.048, 12.293], [-5.843, 3.983, 12.299], [0.987, 6.428, 12.302], [0.075, 3.562, 12.312], [-1.942, 5.865, 12.324], [2.911, 4.106, 12.323], [-1.019, 0.78, 12.324], [3.082, 6.283, 13.865], [-3.871, 4.916, 13.877], [-0.795, 7.626, 13.886], [4.637, 4.465, 16.967], [0.76, 5.827, 16.973], [1.515, 1.778, 16.971], [-2.369, 3.138, 16.969], [2.302, 4.019, 18.105], [-1.568, 5.367, 18.124], [-0.82, 1.341, 18.111], [-4.691, 2.688, 18.128], [-0.808, 7.616, 19.554], [3.06, 6.258, 19.555], [-3.9, 4.93, 19.564], [-0.013, 3.569, 19.559], [4.63, 4.494, 20.742], [0.725, 5.82, 20.711], [1.557, 1.766, 20.731], [-2.35, 3.12, 20.651]]}, "structure_relaxed_in_r2scan": {"lattice_angstrom": [[6.212, 5.38, 0.0], [-7.765, 2.69, 0.0], [-0.728, -3.361, 36.596]], "species": ["Te", "Te", "Pt", "Te", "Te", "Pt", "Pt", "Al", "Al", "Al", "Al", "Al", "Al", "Al", "N", "N", "N", "N", "N", "N", "N", "Al", "Al", "Al", "Al", "Al", "Al", "Al", "N", "N", "N", "N", "N", "N", "N", "Al", "Al", "Al", "Al", "Al", "Al", "Al", "N", "N", "N", "N", "N", "N", "N", "Al", "Al", "Al", "Al", "Al", "Al", "Al", "N", "N", "N", "N", "N", "N", "N", "Al", "Al", "Al", "Al", "Al", "Al", "Al", "N", "N", "N", "N", "N", "N", "N", "Al", "Al", "Al", "Al", "Al", "Al", "Al", "N", "N", "N", "N", "N", "N", "N", "Al", "Al", "Al", "Al", "Al", "Al", "Al", "N", "N", "N", "N", "N", "N", "N", "Al", "Al", "Al", "Al", "Al", "Al", "Al", "N", "N", "N", "N", "N", "N", "N", "Al", "Al", "Al", "Al", "Al", "Al", "Al", "N", "N", "N", "N", "N", "N", "N", "Pt", "Pt", "Pt", "Te", "Pt", "Pt", "Pt", "Te", "Te", "Te", "Te", "Te", "Te", "Te", "Pt", "Pt", "Pt", "Pt", "Pt", "Pt", "Pt", "Pt", "Te", "Te", "Te", "Te"], "cartesian_positions_angstrom": [[0.227, 0.332, -12.867], [-0.158, 5.105, -12.852], [-1.12, 2.679, -12.8], [-3.628, 5.749, -12.839], [-3.654, 2.244, -12.814], [1.594, 2.512, -12.693], [2.445, 5.036, -12.757], [-1.529, 2.685, -10.35], [3.051, 5.354, -10.346], [1.565, 2.684, -10.28], [-4.608, 2.681, -10.235], [0.007, 0.013, -10.218], [-0.01, 5.357, -10.183], [-3.138, 5.41, -10.2], [-1.586, 0.883, -9.716], [-3.072, 3.608, -9.675], [-6.176, 3.572, -9.667], [0.009, 3.563, -9.645], [-1.563, 6.283, -9.665], [1.534, 6.278, -9.65], [3.083, 3.596, -9.619], [-1.571, 0.896, -7.792], [-3.093, 3.59, -7.762], [-0.0, 3.569, -7.751], [-6.199, 3.589, -7.756], [1.554, 6.275, -7.75], [-1.558, 6.28, -7.748], [3.093, 3.594, -7.738], [-0.005, 0.009, -7.191], [-1.556, 2.68, -7.174], [-4.649, 2.692, -7.174], [-0.006, 5.375, -7.176], [-3.108, 5.382, -7.17], [3.104, 5.386, -7.162], [1.551, 2.683, -7.156], [-4.656, 2.69, -5.269], [-3.107, 5.379, -5.266], [-1.555, 2.686, -5.271], [-0.002, 5.378, -5.269], [-0.003, 0.004, -5.276], [1.551, 2.688, -5.261], [3.107, 5.382, -5.265], [-6.212, 3.583, -4.686], [3.105, 3.587, -4.683], [-3.105, 3.586, -4.684], [-1.554, 6.279, -4.689], [-1.552, 0.896, -4.682], [-0.003, 3.586, -4.684], [1.551, 6.276, -4.685], [-6.212, 3.586, -2.781], [3.106, 3.586, -2.781], [-3.106, 3.586, -2.781], [-1.553, 6.276, -2.781], [-1.553, 0.897, -2.781], [0.0, 3.586, -2.781], [1.553, 6.276, -2.781], [-4.659, 2.69, -2.193], [-3.106, 5.38, -2.193], [-1.553, 2.69, -2.193], [0.0, 5.38, -2.193], [0.0, 0.0, -2.193], [1.553, 2.69, -2.193], [3.106, 5.38, -2.193], [-4.659, 2.69, -0.294], [-3.106, 5.38, -0.294], [-1.553, 2.69, -0.294], [0.0, 5.38, -0.294], [0.0, 0.0, -0.294], [1.553, 2.69, -0.294], [3.106, 5.38, -0.294], [-6.212, 3.586, 0.294], [3.106, 3.586, 0.294], [-3.106, 3.586, 0.294], [-1.553, 6.276, 0.294], [-1.553, 0.897, 0.294], [0.0, 3.586, 0.294], [1.553, 6.276, 0.294], [-6.212, 3.586, 2.193], [3.106, 3.586, 2.193], [-3.106, 3.586, 2.193], [-1.553, 6.276, 2.193], [-1.553, 0.897, 2.193], [0.0, 3.586, 2.193], [1.553, 6.276, 2.193], [-4.659, 2.69, 2.781], [-3.106, 5.38, 2.781], [-1.553, 2.69, 2.781], [0.0, 5.38, 2.781], [0.0, 0.0, 2.781], [1.553, 2.69, 2.781], [3.106, 5.38, 2.781], [-4.656, 2.69, 4.689], [-3.104, 5.379, 4.687], [-1.552, 2.689, 4.683], [0.001, 5.384, 4.685], [0.001, 0.001, 4.689], [1.558, 2.69, 4.684], [3.109, 5.383, 4.691], [-6.21, 3.588, 5.265], [3.109, 3.589, 5.266], [-3.1, 3.586, 5.27], [-1.553, 6.277, 5.268], [-1.548, 0.901, 5.275], [0.001, 3.587, 5.252], [1.553, 6.277, 5.268], [0.001, 3.59, 7.144], [-6.207, 3.584, 7.173], [3.112, 3.599, 7.174], [-3.1, 3.588, 7.18], [1.558, 6.282, 7.178], [-1.56, 6.274, 7.177], [-1.538, 0.899, 7.19], [1.547, 2.701, 7.733], [-0.002, 5.368, 7.737], [-1.531, 2.703, 7.77], [-4.652, 2.696, 7.747], [-3.114, 5.376, 7.76], [3.113, 5.392, 7.75], [-1.539, 8.061, 7.76], [1.588, 2.679, 9.619], [0.001, 5.416, 9.631], [-1.551, 2.682, 9.682], [-4.659, 2.691, 9.672], [-3.116, 5.374, 9.684], [-1.533, 8.056, 9.691], [3.107, 5.41, 9.674], [-6.203, 3.61, 10.179], [-3.092, 3.57, 10.206], [1.535, 6.283, 10.16], [3.094, 3.611, 10.164], [-1.526, 0.903, 10.173], [-1.554, 6.25, 10.192], [0.039, 3.603, 10.256], [-3.117, 2.965, 12.288], [-5.783, 3.977, 12.3], [0.902, 6.43, 12.3], [0.298, 3.704, 12.312], [-2.017, 5.864, 12.294], [2.991, 3.999, 12.299], [-1.22, 0.727, 12.29], [3.008, 6.243, 13.913], [-3.825, 4.849, 13.95], [-0.906, 7.676, 13.832], [4.642, 4.454, 16.925], [0.745, 5.83, 16.933], [1.514, 1.772, 16.932], [-2.378, 3.124, 16.931], [2.3, 4.023, 18.052], [-1.579, 5.362, 18.094], [-0.817, 1.332, 18.068], [-4.703, 2.684, 18.108], [-0.804, 7.617, 19.553], [3.08, 6.255, 19.518], [-3.901, 4.938, 19.536], [0.008, 3.562, 19.518], [4.628, 4.497, 20.715], [0.765, 5.806, 20.651], [1.57, 1.78, 20.707], [-2.325, 3.127, 20.582]]}}], "notes_on_the_results": {"notes": ["the search could add or remove atoms at the chemical potentials given, as if from a reservoir, and the interface energy includes what that gained; had the two crystals been their only source, with pure elements left over, the same cells would give 1.97 J/m², or less if those elements reacted in turn"]}, "run_times": ["structure search with the learned potential PET-MAD, 2 runs (154 to 159 atoms): 835 to 862 s each on 16 vCPUs (AMD EPYC).", "r²SCAN relaxation in our DFT code (159 atoms): 411 s on 16 vCPUs (Intel Xeon).", "r²SCAN single point in our DFT code (159 atoms): 727 s on 16 vCPUs (Intel Xeon)."]}